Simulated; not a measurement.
{"formula": "SrAs2Se4", "space_group": "P1", "property": "relaxed structure and formation energy", "method": {"name": "r²SCAN+rVV10", "program": "dft", "known_error": "On compounds with a large volume per atom in our tests, it missed measured formation enthalpies by 0.06 eV per atom and volumes by 1.7% on average. Its competing phases and elements may have used one too. Put on one zero, their energies agreed within 0.13 meV per atom in nine of ten, but about one magnetic run in fifty ended in another state."}, "notes": ["A learned potential took the relaxation's first steps, and DFT finished it. No distortion of lower symmetry was looked for, except any that an order of spins or orbitals brings, so the crystal may be unstable against one.", "The hull is built from a list of measured and predicted phases of these elements, in the same method. Most of those were relaxed by a learned potential and then loosely by DFT, which in a few left the potential's cell as it was.", "A label such as As1 counts that element's sites, in the structure's order.", "The formation energy is relative to fcc Sr (ferromagnetic in r²SCAN+rVV10, unlike the real metal; the moments lower that metal by about 8 meV per Sr atom), grey As and trigonal Se.", "Our list of phases has no other structure of this formula, so none was compared."], "caution": "Some of these results are doubtful; see the notes after them.", "structure": {"cell": {"a": 5.863, "b": 6.089, "c": 6.121, "alpha": 104.9, "beta": 90.38, "gamma": 108.14}, "sites": [["Sr", "1a", 0, 0, 0], ["As", "1a", 0.41, 0.8552, 0.4357], ["As", "1a", 0.7546, 0.4129, 0.2772], ["Se", "1a", -0.0083, 0.8576, 0.4705], ["Se", "1a", 0.3535, 0.4349, 0.3967], ["Se", "1a", 0.4632, 0.8897, 0.0637], ["Se", "1a", 0.8084, 0.4212, 0.905]], "relaxed_in": "r²SCAN+rVV10", "before_relaxation": {"source": "a calculated one from the Alexandria database", "space_group": "P1", "cell": {"a": 6, "b": 6.209, "c": 6.31, "alpha": 104.39, "beta": 91.03, "gamma": 108.29}, "sites": [["Sr", "1a", 0, 0, 0], ["As", "1a", 0.4129, 0.8741, 0.4542], ["As", "1a", 0.7515, 0.4271, 0.2848], ["Se", "1a", 0.0053, 0.8844, 0.4783], ["Se", "1a", 0.3518, 0.4535, 0.3836], ["Se", "1a", 0.4825, 0.945, 0.0975], ["Se", "1a", 0.8174, 0.4356, 0.9206]]}}, "values": {"formation_energy_eV_per_atom": -0.708, "energy_above_hull_meV_per_atom": 72, "cohesive_energy_eV_per_atom": 3.4, "band_gap_eV": 1.06, "gap_is_direct": false, "least_direct_gap_eV": 1.26, "density_g_per_cm3": 4.6, "volume_Å3_per_atom": 28.54, "magnetic_order": "none", "dimensions_of_bonding": 3, "is_polar": true, "nearest_neighbours_Å": {"As–Se": 2.31, "Sr–Se": 3.04}, "neighbours": {"Sr": "7 Se at 3.04 to 3.28 Å and 1 As at 3.37 Å [1 more As at 4.01 Å]", "As1": "3 Se (1 at 2.35, 1 at 2.42 and 1 at 2.47 Å) [AsSe₃ trigonal pyramid]", "As2": "3 Se (1 at 2.31, 1 at 2.50 and 1 at 2.58 Å) and 1 Sr at 3.37 Å", "Se1": "2 As at 2.47 and 2.58 Å (101° apart) and 2 Sr at 3.13 and 3.21 Å", "Se2": "2 As at 2.42 and 2.50 Å (101° apart) and 1 Sr at 3.23 Å", "Se3 and Se4": "1 As at 2.31 to 2.35 Å and 2 Sr at 3.04 to 3.28 Å"}, "lowest_mixture_of_other_formulas": [{"formula": "As2Se3", "space_group": "P2_1/c", "share_of_atoms": 0.714, "formation_energy_eV_per_atom": -0.137, "structure_is_from": "the Materials Project"}, {"formula": "SrSe", "space_group": "Fm-3m", "share_of_atoms": 0.286, "formation_energy_eV_per_atom": -2.388, "structure_is_from": "the Materials Project"}], "energy_above_that_mixture_meV_per_atom": 72}, "notes_on_the_results": {"notes": ["Through its 7 Se, Sr shares edges with 2 As, and corners with 6 Sr and 6 As. Through its 3 Se, each As shares an edge with 1 Sr, and corners with 3 Sr and 2 As (As–Se–As 101°).", "No moments survive from a start with parallel spins.", "The band gap is indirect, from a point near k = (0.12, 0.08, 0.44) to a point near k = (0.41, −0.19, 0.45). The least direct gap lies at a point near k = (0.4, −0.16, 0.46). Here k is in the reciprocal axes of the conventional cell.", "At its size, the gap in r²SCAN+rVV10 is typically 20 to 40% too narrow, by our tests, and can be under half the real one."]}, "run_times": {"relaxation_and_ground_state": ["The learned potential PET-MAD, first guess at the structure, which DFT may not use (7 atoms): 11 s on 4 vCPUs (AMD EPYC).", "r²SCAN+rVV10 single point (7 atoms, 48 k-points, spin-polarised): 20 s on 4 vCPUs (AMD EPYC).", "r²SCAN+rVV10 single point (7 atoms, 210 k-points): 16 s on 16 vCPUs (AMD EPYC).", "r²SCAN+rVV10 relaxation (7 atoms, 48 k-points, 12 steps): 19 s on 16 vCPUs (AMD EPYC).", "r²SCAN+rVV10 single point with band energies (7 atoms, 48 k-points, bands at 190 k-points): 16 s on 16 vCPUs (AMD EPYC).", "r²SCAN+rVV10 single point with band energies, 2 runs (7 atoms, 48 k-points): 24 s (bands at 45 k-points) and 25 s (bands at 59 k-points) on 4 vCPUs (AMD EPYC).", "Together these used 19 vCPU-minutes."]}}